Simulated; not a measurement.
{"formula": "K2RaIrO4", "space_group": "I-4m2", "property": "refractive index and optical absorption", "method": {"name": "r²SCAN by independent particles, moved to HSE06's gap, without excitons, local fields, phonons or spin–orbit coupling", "program": "dft", "known_error": "We have no test on magnets, and in our tests on 54 other crystals with direct gaps over 1.2 eV, it missed the refractive index measured below the gap by 3% on average."}, "notes": ["Spin–orbit coupling, which is left out, may change the gap and this spectrum.", "The onsets share the error of HSE06's gap. In our one test on a magnet of a 4d or 5d metal HSE06's gap was about 2 eV wider than the measured one, and in 44 magnetic insulators of 3d metals it missed by 0.7 eV on average.", "The remaining notes are on the crystal's structure and ground state.", "Nearly all the compounds of Ra from which the hull is built are copies of like elements' compounds, so a missing competing phase is likelier than usual.", "With spin–orbit coupling a gap in r²SCAN is usually too narrow, so it needn't be nearer the real one than the gap without.", "The magnetic orders were compared without spin–orbit coupling, which is strong on Ir, and can change which is lowest.", "r²SCAN can choose the wrong magnetic order, or give one to a crystal that really has none."], "caution": "Some of these results are doubtful; see the notes after them.", "values": {"refractive_index_at_long_wavelengths": 2.0, "electronic_permittivity": 4.02, "refractive_index_at_589_nm": 2.12, "refractive_index_at_589_nm_by_polarisation": {"across c": 2.23, "along c": 1.89}, "birefringence_at_long_wavelengths": 0.283, "birefringence_at_589_nm": 0.341, "abbe_number": null, "onset_of_direct_absorption_at_1_per_μm_eV": 2.35, "onset_above_band_gap_eV": 0.07, "onset_of_direct_absorption_at_10_per_μm_eV": 2.91, "direct_absorption_at_589_nm_per_μm": 0, "efficiency_of_an_ideal_solar_cell_0.5_μm_thick_by_direct_absorption_percent": 11.3}, "structure": {"cell": {"a": 6.361, "c": 7.219}, "sites": [["K", "2a", 0, 0, 0], ["K", "2c", 0, 0.5, 0.25], ["Ra", "2b", 0, 0, 0.5], ["Ir", "2d", 0, 0.5, 0.75], ["O", "8h", 0.288, 0.788, 0.25]], "relaxed_in": "r²SCAN", "starting_structure": "a guess, made by putting other elements into another crystal's structure, with its cell estimated from like compounds, by learned potentials and a fit to DFT's volumes"}, "ground_state": {"method": "r²SCAN", "program": "dft", "energy_above_hull_meV_per_atom": 0, "magnetic_order": "antiferromagnetic"}, "notes_on_the_results": {"notes": ["Every transition is moved up by 1.32 eV, which makes the least direct gap 2.35 eV, as in HSE06. The band gap in HSE06 is 2.28 eV, and without phonons nothing is absorbed between the two.", "The transition across r²SCAN's least direct gap is weak: its Kane energy 2|p|²/m is 0.02 eV, as a mean over polarisations (0.04 across c and 0.00 along c). That is summed over the 2 transitions within about 0.03 eV of the lowest. The first transition at that point whose mean Kane energy is 1 eV or more lies 1.67 eV higher.", "The polarisations' onsets lie close together: their spread, from where one reaches 1 per μm to where all do, is 0.06 eV.", "Up to 9 eV, the mean ε₂, smoothed by 0.1 eV, has 6 peaks, of which the lowest in energy and the most prominent are 1.2 at 3.0 eV, 5.7 at 4.3 eV, 2.3 at 7.5 eV and 4.5 at 8.6 eV.", "The mean index rises by 0.1099 from 656 to 486 nm, for an Abbe number of 10.2, which doesn't count, since the crystal absorbs at or near those wavelengths.", "Sunlight (AM1.5G) offers 9.3 mA/cm² above the band gap of 2.28 eV, of which a film 500 nm thick on a mirror, with no reflection at its front, absorbs 6.2 by direct transitions. With only the radiative loss of a perfect absorber with that gap, a film's efficiency would be 11.3%. That is as uncertain as the absorption near the edge.", "The shift exceeds the gap that it corrects, so the strength of the absorption near the edge is uncertain. Where that absorption is strong, the index is uncertain too, even at long wavelengths. In a magnet one shift for all transitions is crude, and those within an ion's own shell, which colour many such crystals, are missing. If p, d or f levels of Ir form a band edge, spin–orbit coupling mixes them, which can brighten a weak or forbidden transition, though not one that parity forbids.", "The remaining notes are on the crystal's structure and ground state.", "Without a U, the gap in r²SCAN of a compound with moments on an open d shell can be several times too narrow."]}, "run_times": {"this_property": ["HSE06 single point (16 atoms, 32 k-points, spin-polarised): 41 s on 16 vCPUs (Intel Xeon).", "r²SCAN single point with independent-particle optics, 2 runs (16 atoms, 144 k-points, spin-polarised): 49 s (1 k-point for the optics, 43 empty bands) and 21 min (78 empty bands, k·p interpolation between the k-points) on 4 vCPUs (AMD EPYC).", "Together these used 97 vCPU-minutes."]}}